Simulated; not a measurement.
{"formula": "NiTa2O6", "space_group": "P4_2/mnm", "property": "lattice thermal conductivity", "of": {"temperature_K": 300}, "method": {"name": "the phonons' Boltzmann equation with three-phonon, four-phonon and isotope scattering but none by spins, and wave-like tunnelling between branches, on forces from r²SCAN+U", "program": "The DFT code, phono3py 4.13 and FourPhonon 1.3, with our own scripts for the force constants", "known_error": "Our test against measurement left out runs that failed such a check."}, "notes": ["Wavevectors q are in the reciprocal axes of the conventional cell.", "The values leave out spin–orbit coupling.", "The remaining notes are on the crystal's structure and ground state.", "In our tests on oxides of divalent Mn or Ni, the gap in r²SCAN with a U was mostly too narrow, by up to 1.8 eV.", "r²SCAN+U can choose the wrong magnetic order, or give one to a crystal that really has none."], "caution": "Some of these results are doubtful; see the notes after them.", "values": {"conductivity_W_per_m_K": null}, "structure": {"cell": {"a": 4.73, "c": 9.114}, "sites": [["Ni", "2a", 0, 0, 0], ["Ta", "4e", 0, 0, 0.3314], ["O", "4f", 0.31, 0.31, 0], ["O", "8j", 0.2971, 0.2971, 0.3255]], "relaxed_in": "r²SCAN+U (U = 2.4 eV on Ni)", "starting_structure": "a measured one from the Crystallography Open Database"}, "ground_state": {"method": "r²SCAN+U", "program": "dft", "energy_above_hull_meV_per_atom": 0, "magnetic_order": "antiferromagnetic"}, "notes_on_the_results": {"notes": ["The conductivity isn't settled, since the mesh of phonons is too coarse for it.", "The solution itself came to 6.56 W/(m K), as a mean over directions. That and the figures below may be far off, and count as no values. The force constants were fitted to the forces in 34 randomly displaced supercells, with Born charges found by perturbation theory with PBEsol+U, on the crystal as relaxed in that.", "By direction, the solution came to 6.54 W/(m K) in the plane of a and b, and 6.59 along c.", "The forces are those of its antiferromagnetic order at 0 K. Its spins then have less symmetry than the crystal, so the fit averages the force constants over their domains, and misses the harmonic forces by 0.7%. Heat that the spins carry is left out, and so is their scattering of phonons. In our test at 300 K, MnF₂, MnO and MnTe, and NiO and Fe₂O₃ with a U, came out at 0.7 to 1.4 times their measured conductivities, but Cr₂O₃ at 3.4 times.", "The heat capacity is 2.77 MJ/(m³ K). In displacements as large as classical thermal motion's, the cubic forces are 14% of the harmonic ones. The strongest bonds set that figure, which says little of a loosely held atom. Over all the modes, most of which carry little heat, the phonons' widths are on average 3.1% of their frequencies. Four-phonon collisions make 12% of the scattering of those that carry the heat.", "Half of the heat is carried by phonons below 68 cm⁻¹, and nine tenths below 258, in a spectrum that reaches 884. Half is carried by free paths of over 19 nm, in modes that hold 1.2% of the heat capacity. Half is carried by phonons that are faster than 2.8 km/s, and half by those that live longer than 6.2 ps. These medians follow whichever modes still carry the heat, so more scattering can raise them.", "By frequency, in steps of 50 cm⁻¹ from zero, the shares of the heat are 29, 38, 11, 6, 5, 4 and 2%, with 4% above 350. By branch, counted from the lowest at each wavevector, the first 6 carry 18, 6, 14, 10, 24 and 3%, and the other 48 together 25%.", "These are the 8 modes with the largest shares of the heat on this mesh of 405 wavevectors, each with its number of equivalent wavevectors, its frequency, speed and lifetime, and their joint share: branch 5 at q = (1/9, 0, 0), ×4, 44 cm⁻¹, 5.5 km/s, 35 ps, 6.6%; branch 1 at q = (1/9, 0, 0), ×4, 25 cm⁻¹, 3.1 km/s, 100 ps, 6.6%; branch 5 at q = (1/9, 0, 1/5), ×8, 67 cm⁻¹, 6.0 km/s, 16 ps, 6.2%; branch 5 at q = (0, 0, 1/5), ×2, 51 cm⁻¹, 6.8 km/s, 35 ps, 4.7%; branch 1 at q = (1/9, 0, 1/5), ×8, 33 cm⁻¹, 2.8 km/s, 46 ps, 3.7%; branch 3 at q = (2/9, 1/9, 0), ×8, 53 cm⁻¹, 4.8 km/s, 16 ps, 3.0%; branch 1 at q = (1/9, 1/9, 0), ×4, 26 cm⁻¹, 2.2 km/s, 100 ps, 2.7%; branch 1 at q = (0, 0, 1/5), ×2, 24 cm⁻¹, 2.8 km/s, 99 ps, 2.3%. The modes nearest Γ also stand for the longer waves that the mesh misses, so their shares, and those of the lowest frequencies, depend on the mesh.", "It would be 19% higher without four-phonon scattering, 1% higher with one isotope of each element, and the same by relaxation times, which treat every collision as resisting the flow. Tunnelling between modes gives 9% of it, or 0.56 W/(m K), which is left out of the shares of the heat above. Tunnelling isn't calculated again for any figure in grains, with one isotope or without four-phonon scattering. Our own correction for the longest sound waves, which phono3py's mesh samples poorly, gives 13% of the conductivity. In grains of 100 nm, whose walls scatter every phonon, it is 4.59 W/(m K), or 70% as much.", "A separate calculation of its harmonic spectrum, by frozen waves, found no imaginary mode at its own wavevectors."]}, "run_times": {"this_property": ["Drawing of randomly displaced supercells: 2 s on 4 vCPUs (AMD EPYC).", "r²SCAN+U single point, 38 runs (spin-polarised): from 1.8 min (108 atoms, 4 k-points) to 9.4 min (180 atoms, 4 k-points) on 16 vCPUs, summing to 2.9 h.", "PBEsol+U single point (36 atoms, 24 k-points, spin-polarised): 49 s on 4 vCPUs (AMD EPYC).", "PBEsol+U single point (36 atoms, 90 k-points, spin-polarised): 35 s on 16 vCPUs (AMD EPYC).", "PBEsol+U relaxation (36 atoms, 24 k-points, spin-polarised, 6 steps): 95 s on 16 vCPUs (Intel Xeon).", "PBEsol+U single point with band energies, 2 runs (36 atoms, 90 k-points, spin-polarised): 51 s (bands at 15 k-points) and 3.4 min (bands at 55 k-points) on 16 vCPUs (AMD EPYC).", "PBEsol+U DFPT permittivity and Born charges with their ground state (36 atoms, 24 k-points, 96-point k-mesh for the field's response in a reduced basis, spin-polarised): 6.9 min on 16 vCPUs (AMD EPYC).", "phono3py and FourPhonon, phonon Boltzmann transport with three-phonon scattering and randomly sampled four-phonon processes, after a fit of force constants to given forces (18 atoms, 405 three-phonon q-points): 2.9 min on 16 vCPUs (AMD EPYC).", "Together these used 51 vCPU-hours."]}}